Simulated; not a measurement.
{"formula": "TiPd6Cu2", "space_group": "C2/m", "property": "relaxed structure and formation energy", "method": {"name": "r²SCAN", "program": "dft", "known_error": "On alloys and other crystals with few anions or none in our tests, it missed measured formation enthalpies by 0.05 eV per atom and volumes by 1.5% on average. Its competing phases and elements may have used any of our builds. Put on one zero, their energies agreed within 0.13 meV per atom in nine of ten, but about one magnetic run in fifty ended in another state."}, "notes": ["A learned potential took the relaxation's first steps, and DFT finished it. No distortion of lower symmetry was looked for, except any that an order of spins or orbitals brings, so the crystal may be unstable against one.", "The hull is built from a list of measured and predicted phases of these elements, in the same method. Most of those were relaxed by a learned potential and then loosely by DFT, which in a few left the potential's cell as it was.", "In our tests the cohesive energies of 22 transition metals missed by 0.4 eV per atom on average, and a compound carries its elements' errors in proportion.", "The states at the Fermi level are averaged over about 0.1 eV.", "A label such as Pd1 counts that element's sites, in the structure's order.", "The formation energy is relative to ω-Ti (lower in r²SCAN than its usual form), fcc Pd (ferromagnetic in r²SCAN, unlike the real metal; the moments lower that metal by about 10 meV per Pd atom) and fcc Cu.", "Our list of phases has no other structure of this formula, so none was compared."], "structure": {"cell": {"a": 8.42, "b": 3.937, "c": 8.012, "beta": 105.71}, "sites": [["Ti", "2a", 0, 0, 0], ["Pd", "4i", 0.0048, 0, 0.3189], ["Pd", "4i", 0.3353, 0, 0.4453], ["Pd", "4i", 0.3385, 0, 0.1059], ["Cu", "4i", 0.3247, 0, 0.7722]], "relaxed_in": "r²SCAN", "before_relaxation": {"source": "a calculated one from the Alexandria database", "space_group": "C2/m", "cell": {"a": 8.516, "b": 3.974, "c": 8.12, "beta": 105.9}, "sites": [["Ti", "2a", 0, 0, 0], ["Pd", "4i", 0.0045, 0, 0.3192], ["Pd", "4i", 0.3351, 0, 0.4453], ["Pd", "4i", 0.3384, 0, 0.1059], ["Cu", "4i", 0.3256, 0, 0.7732]]}}, "values": {"formation_energy_eV_per_atom": -0.329, "energy_above_hull_meV_per_atom": 38, "cohesive_energy_eV_per_atom": 4.45, "band_gap_eV": 0.0, "states_at_fermi_level_per_eV_per_atom": 0.37, "unenhanced_sommerfeld_coefficient_mJ_per_K2_per_mol_of_atoms": 0.87, "density_g_per_cm3": 10.57, "volume_Å3_per_atom": 14.2, "magnetic_order": "none", "dimensions_of_bonding": 3, "is_polar": false, "nearest_neighbours_Å": {"Ti–Pd": 2.54, "Pd–Cu": 2.64}, "neighbours": {"Ti": "8 Pd (2 at 2.54, 4 at 2.66 and 2 at 2.74 Å) and 4 Cu at 2.82 Å [cuboctahedron]", "Pd1": "1 Ti at 2.54 Å, 3 Cu (2 at 2.65 and 1 at 2.67 Å) and 8 Pd at 2.69 to 2.92 Å [cuboctahedron]", "Pd2": "3 Cu (1 at 2.64 and 2 at 2.73 Å) and 9 Pd at 2.67 to 2.81 Å [cuboctahedron]", "Pd3": "4 Cu (1 at 2.64, 2 at 2.73 and 1 at 2.74 Å), 3 Ti (2 at 2.66 and 1 at 2.74 Å) and 5 Pd (3 at 2.73 and 2 at 2.76 Å) [cuboctahedron]", "Cu": "10 Pd at 2.64 to 2.74 Å and 2 Ti at 2.82 Å [cuboctahedron]"}, "shortest_distances_of_other_pairs_Å": {"Ti–Ti": 3.94, "Cu–Cu": 3.94}, "lowest_mixture_of_other_formulas": [{"formula": "TiPd5", "space_group": "Cmmm", "share_of_atoms": 0.545, "formation_energy_eV_per_atom": -0.491, "structure_is_by_analogy": true}, {"formula": "TiPd6Cu5", "space_group": "Cmmm", "share_of_atoms": 0.242, "formation_energy_eV_per_atom": -0.299, "structure_is_from": "OQMD"}, {"formula": "Pd3Cu4", "space_group": "R-3", "share_of_atoms": 0.212, "formation_energy_eV_per_atom": -0.121, "structure_is_from": "Alexandria"}], "energy_above_that_mixture_meV_per_atom": 38}, "notes_on_the_results": {"notes": ["No lower state came from starting with parallel or opposed spins."]}, "run_times": {"relaxation_and_ground_state": ["The learned potential PET-MAD, first guess at the structure, which DFT may not use (9 atoms): 15 s on 4 vCPUs (Intel Xeon).", "r²SCAN single point, 5 runs (9 atoms): from 15 s (72 k-points, spin-polarised) to 17 s (320 k-points, light settings) on 4 vCPUs (AMD EPYC), summing to 79 s.", "r²SCAN single point, 9 runs: from 7 s (9 atoms, 288 k-points, spin-polarised, light settings) to 35 s (18 atoms, 144 k-points, spin-polarised, light settings) on 16 vCPUs, summing to 2.6 min.", "r²SCAN relaxation (9 atoms, 300 k-points, 6 steps): 13 s on 16 vCPUs (AMD EPYC).", "r²SCAN single point with band energies (9 atoms, 384 k-points, bands at 432 k-points): 12 s on 16 vCPUs (AMD EPYC).", "Together these used 54 vCPU-minutes."]}}